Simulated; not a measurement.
{"formula": "SrAlF5", "space_group": "C2/c", "property": "Bader charges", "method": {"name": "r²SCAN, with Bader's analysis of the density", "program": "our DFT code", "known_error": "In our tests on over 100 crystals, our DFT code's and VASP's mean charges of an element differed by 0.01 e in the median, and by about 0.3 e at most, in perchlorates, where our DFT code's match a calculation with all the electrons."}, "notes": ["A Bader charge is not an oxidation state: in a salt it's usually smaller, and in an alloy it also counts how the atoms share the space.", "Our own script averages the atoms' charges, and gives any maximum of the density on a bond between two like atoms of a non-metal or metalloid to those atoms.", "The remaining notes are on the crystal's structure and ground state.", "The gap of a halide in r²SCAN is typically 25 to 35% too narrow, by our tests."], "values": {"mean_charges_e": {"Sr": 1.75, "Al": 2.64, "F": -0.88}, "mean_basin_volumes_Å3": {"Sr": 16.7, "Al": 3.1, "F": 16.2}}, "structure": {"cell": {"a": 9.061, "b": 6.585, "c": 7.521, "beta": 114.7}, "sites": [["Sr", "4e", 0, 0.4537, 0.25], ["Al", "4a", 0, 0, 0], ["F", "4e", 0, 0.0534, 0.25], ["F", "8f", 0.0131, 0.2714, 0.9728], ["F", "8f", 0.2126, 0.0185, 0.6091]], "relaxed_in": "r²SCAN", "starting_structure": "a calculated one from the Alexandria database"}, "ground_state": {"method": "r²SCAN", "program": "our DFT code", "energy_above_hull_meV_per_atom": 46, "magnetic_order": "none"}, "notes_on_the_results": {"notes": ["The remaining notes are on the crystal's structure and ground state.", "The crystal lies 46 meV per atom above another structure of this formula, a measured one (COD 1545625) in space group P2_1/c."]}, "run_times": {"this_property": ["Our DFT code, r²SCAN single point with Bader charges (14 atoms, 196 k-points): 38 s on 4 vCPUs (Intel Xeon)."]}}